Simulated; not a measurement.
{"formula": "Ca5Sn2As6", "space_group": "Pbam", "property": "Bader charges", "method": {"name": "r²SCAN+rVV10, with Bader's analysis of the density", "program": "our DFT code", "known_error": "In our tests on over 100 crystals, our DFT code's and VASP's mean charges of an element differed by 0.01 e in the median, and by about 0.3 e at most, in perchlorates, where our DFT code's match a calculation with all the electrons."}, "notes": ["Sites are numbered by element in the order of the structure's list, and are given only where an element's atoms differ by 0.05 e or more.", "A Bader charge is not an oxidation state: in a salt it's usually smaller, and in an alloy it also counts how the atoms share the space.", "Our own script averages the atoms' charges, and gives any maximum of the density on a bond between two like atoms of a non-metal or metalloid to those atoms.", "The values leave out spin–orbit coupling."], "caution": "The crystal's structure or ground state is in some doubt; see the notes after the results.", "structure": {"cell": {"a": 11.806, "b": 13.577, "c": 4.124}, "sites": [["Ca", "2a", 0, 0, 0], ["Ca", "4g", 0.1234, 0.2396, 0], ["Ca", "4g", 0.128, 0.5656, 0], ["Sn", "4h", 0.2141, 0.8927, 0.5], ["As", "4g", 0.1259, 0.7982, 0], ["As", "4h", 0.0674, 0.3877, 0.5], ["As", "4h", 0.1693, 0.0808, 0.5]], "relaxed_in": "r²SCAN+rVV10", "starting_structure": "a calculated one from the Materials Project"}, "values": {"mean_charges_e": {"Ca": 1.43, "Sn": 0.61, "As": -1.4}, "charges_of_unlike_sites_e": {"As1": -1.14, "As2": -1.48, "As3": -1.57}, "mean_basin_volumes_Å3": {"Ca": 14.4, "Sn": 23.2, "As": 35.3}}, "ground_state": {"method": "r²SCAN+rVV10", "program": "our DFT code", "energy_above_hull_meV_per_atom": 0, "magnetic_order": "none"}, "notes_on_the_results": {"notes": ["The remaining notes are on the crystal's structure and ground state.", "At its size, the gap in r²SCAN+rVV10 is typically 20 to 40% too narrow, by our tests, and can be under half the real one."]}, "run_times": {"this_property": ["Our DFT code, r²SCAN+rVV10 single point with Bader charges (26 atoms, 72 k-points): 31 s on 16 vCPUs (AMD EPYC)."]}}